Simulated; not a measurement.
{"formula": "Ge3SiO8", "space_group": "P3_221", "property": "core-level shift in X-ray photoemission", "of": {"line": "Si 2p", "reference": "silicon, in space group 227"}, "method": {"name": "r²SCAN without spin–orbit coupling, with a core electron taken out of one atom in a supercell of 72 atoms, and the valence electrons relaxed (ΔSCF). Our own script subtracts the reference crystal's result", "program": "VASP 6.6.1, with our DFT code and pydefect 0.10.1 for a charged supercell's images", "known_error": "In our tests on 16 lines of oxides with a gap, 11 shifts were 0.4 to 1.5 eV above the measured ones, by 1.1 on average, and the others, which were Ti's and those of the narrow-gap Bi₂O₂Se, were up to 0.8 below them."}, "notes": ["The hole leaves the supercell charged. The screening part includes a correction of +0.74 eV for its periodic images, with the electrons' permittivity of 2.8 that our DFT code gives in r²SCAN.", "Where Si is bonded to oxygen or fluorine, as here, its line is less sure than usual. In our tests on oxides, a second code's shifts differed from VASP's by 0.3 to 0.5 eV.", "Counted from the valence band's top, as the known error's measurements of such crystals are too, a shift tells as much of that top as of the atom's charge. Counted from the Fermi level, as most spectra are, the line would lie higher by up to that top's real distance from the conduction band. The top is r²SCAN's, whose error differs between kinds of state, so a small shift between two crystals with unlike tops may be the functional's.", "The reference is counted from its valence band's top, so the shift is higher than it would be from its Fermi level, by up to its gap. The reference's hole is corrected for its periodic images, and that is subtracted with it.", "A positive shift is a higher binding energy than the reference's. The initial-state part is from the level's depth in the ground state, and the screening part is positive where the hole is screened less well than in the reference. Satellites, vibrations and surfaces are left out.", "The level's depth is from the crystal's own cell, and the screening part from two runs of the supercell with the same settings, with the hole and without. There the hole's atom is a species of its own, and the others may have softer PAW files.", "The reference was calculated at its measured structure.", "The remaining notes are on the crystal's structure and ground state.", "The gap in r²SCAN is typically 20 to 30% too narrow, by our tests."], "structure": {"cell": {"a": 9.944, "c": 5.6}, "sites": [["Ge", "3a", 0.2703, 0, "2/3"], ["Ge", "6c", 0.2274, 0.73, 0.0142], ["Si", "3a", 0.7774, 0, "2/3"], ["O", "6c", 0.0523, 0.7101, 0.109], ["O", "6c", 0.0579, 0.1987, 0.0944], ["O", "6c", 0.1476, 0.4494, 0.4339], ["O", "6c", 0.1943, 0.5485, 0.9233]], "relaxed_in": "r²SCAN", "starting_structure": "an ordered model of a disordered alloy, made by putting other elements into a structure from the Materials Project or the Crystallography Open Database and relaxing it with the learned potential PET-OMat"}, "values": {"binding_energy_from_the_valence_band_top_eV": 99.38, "binding_energy_shift_eV": 0.59, "initial_state_part_eV": -1.78, "screening_part_eV": 2.38, "counted_from": "the valence band's top", "reference_counted_from": "the valence band's top"}, "ground_state": {"method": "r²SCAN", "program": "our DFT code", "energy_above_hull_meV_per_atom": 51, "magnetic_order": "none"}, "run_times": {"this_property": ["Our DFT code, r²SCAN DFPT permittivity and Born charges with their ground state (36 atoms, 36 k-points, further k-points of its own for the field's response): 46 s on 16 vCPUs (AMD EPYC).", "Our DFT code, r²SCAN DFPT permittivity and Born charges with their ground state (2 atoms, 9×9×9 k-mesh, further k-points of its own for the field's response): 3 s on 4 vCPUs (AMD EPYC).", "pydefect, image-charge correction, 2 runs: 2 s each on 4 vCPUs (AMD EPYC).", "Its runs, timed or not, include those on its reference."]}}